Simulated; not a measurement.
{"reaction": "Cr(C2Me2)(CO)5 → Cr(CO)5 + butyne", "what": "Loss of C2Me2 from (2-butyne)pentacarbonylchromium as a neutral molecule, in the gas", "ligands": {"C2Me2": "2-butyne", "CO": "carbonyl"}, "about": "Each species is calculated as one uncharged molecule in vacuum, in its lowest form found, whatever its form in a real solid, liquid or vapour. Molecules are chosen to fill series, and some have never been made.", "series": ["Loss of C2Me2 from M(C2Me2)(CO)5 as a neutral molecule, in the gas", "Loss of L from Cr(CO)5L as a neutral molecule, in the gas"], "method": {"program": "The DFT code, in Gaussian basis sets, with all electrons and scalar relativity (X2C).", "structures": "Shapes, conformers and spins were searched with the learned potential OrbMol-v2. The lowest few of each spin were then relaxed in PBE0-D3(BJ), which also gave the harmonic vibrations. That used x2c-TZVPPall on C and H, and the energies' basis on other atoms.", "energies": "Single points on those structures, each with a search for lower electronic states, in x2c-TZVPPall (quadruple zeta from K on) with added diffuse functions, and with no counterpoise correction. Open shells are unrestricted, and so is a singlet where that lowers it. Each species has the spin that is lowest in ωB97M-V, which is the main method. ωB97M(2) is a double hybrid. Its second-order term can fail badly for a partly filled d shell, above all in the first row.", "CCSD(T)": "On restricted Hartree–Fock orbitals, in x2c-TZVPPall, plus MP2's change on going to x2c-QZVPPall with added diffuse functions. Hf to Hg instead have cc-pwCVTZ-PP and cc-pwCVQZ-PP, with core potentials. The valence is correlated, with any shells just under it, and the rest is frozen. It isn't extrapolated to a complete basis.", "thermal_terms": "An ideal gas at 1 bar, of rigid rotors with PBE0-D3(BJ)'s unscaled harmonic vibrations. The entropy of modes under about 100 cm⁻¹ is damped by Grimme's formula. Only one conformer counts, so entropies and free energies of floppy molecules are rough. All the methods share these terms, and the spin–orbit shift.", "charges_and_bond_orders": "Intrinsic charges and spin populations come from the DFT code's own form of intrinsic atomic orbitals, and bond orders are Wiberg–Mayer indices in similar orbitals.", "spin_orbit_coupling": "Only degenerate radicals' first-order lowering is counted, from their PBE0 orbitals, or for a free atom from the DFT code's built-in PBE atom."}, "check_against_measurements": "On 25 measured binding enthalpies of neutral ligands (mostly CO on transition metals, and amines and ethers on group 13), ωB97M-V is off by a mean of 13 kJ/mol (12%), and misses the marks that were set beforehand. Its changes between like molecules are 52% off, and 23 of the 27 clear ones have the right sign. The other methods' mean errors are PBE0-D3(BJ) 14% (a miss), r²SCAN-D4 17% (a miss), ωB97M(2) 27% (a miss), CCSD(T) 9.9% on 18. CCSD(T)'s leaves out 2 cases with a free Cu atom or opposed spins, withheld by a rule made after this check showed that such values can be far off.", "check_of_the_search": "Of 139 random reactions that were searched again, with 2.5 times the effort and other random starts, 0 of 263 species and 2 of 32 saddles came out over 4 kJ/mol lower. The largest fall in a barrier was 41 kJ/mol (13%). The reaction enthalpies moved by a mean of 0.1 kJ/mol (0.04%). That leaves out 1 whose repeat hadn't ended.", "doubts": ["Some of these results are doubtful; see the notes after them."], "products_less_reactants": {"enthalpy_at_298_K_kJ_per_mol": {"ωB97M-V": 96.2, "PBE0-D3(BJ)": 103.3, "r²SCAN-D4": 105.5, "ωB97M(2)": 119.5, "CCSD(T)": 109.7}, "agreement": "The 5 values agree on its sign. They span 23 kJ/mol, or 24% of ωB97M-V's.", "its_parts_kJ_per_mol": {"ωB97M-V electronic energy": 105.9, "spin–orbit shift": 0.0, "PBE0-D3(BJ) zero-point energy": -11.4, "heating to 298 K": 1.7}, "PBE0-D3(BJ)_entropy_at_298_K_J_per_mol_K": 167, "ωB97M-V_Gibbs_energy_at_1_bar_kJ_per_mol": {"298 K": 46, "500 K": 12, "700 K": -22}, "D3(BJ)_dispersion's_part_of_PBE0's_value_kJ_per_mol": 27.5}, "the_broken_bond_in_PBE0-D3(BJ)": {"ligand": "C2Me2", "binds": "by 2 of its 2 possible donor atoms", "distances_Å": {"Cr–C": [2.447, 2.447]}, "sum_of_those_bonds'_orders": 0.34, "ligand's_intrinsic_charge_e": 0.07, "ligand's_Bader_charge_e": 0.06, "electronic_energy_to_part_the_unrelaxed_fragments_kJ_per_mol": 138, "their_relaxation_afterwards_kJ_per_mol": {"the rest": -2, "the ligand": -23}}, "repeat_with_ωB97M-V's_structures": {"reaction": {"enthalpy_at_298_K_kJ_per_mol": {"ωB97M-V": 100.0, "PBE0-D3(BJ)": 102.8, "r²SCAN-D4": 110.9, "ωB97M(2)": 126.1}, "change_from_the_first_kJ_per_mol": {"ωB97M-V electronic energy": 0.3, "zero-point energy": 4.4}}}, "ceilings_on_the_rate": {"method": "A rough ceiling, as no path was searched: the equilibrium constant, times the rate at which the two products would rejoin if every collision of hard spheres 5 Å across did so, and at most kT/h. A barrier to rejoining, a change of spin or the need to line up makes the real rate lower, perhaps by powers of ten. It's the forward rate alone, in the high-pressure limit, so a small molecule at a reactor's pressure can be far slower, and a surface far faster. The rates aren't checked against measurements, and an error of 10 kJ/mol changes one 8-fold at 300 °C. The methods share their entropies, whose error can be tenfold too, and isn't in the spread.", "200 °C": {"log10_of_the_rate_per_s": {"ωB97M-V": 8.0, "PBE0-D3(BJ)": 7.2, "r²SCAN-D4": 7.0, "ωB97M(2)": 5.4, "CCSD(T)": 6.5}, "spread_across_methods_in_powers_of_ten": 2.6, "in_ωB97M-V": {"set_by": "the products' parting", "ΔH_kJ_per_mol": 95, "log10_of_the_prefactor_of_exp(−ΔH/RT)_per_s": 18.4}}, "300 °C": {"log10_of_the_rate_per_s": {"ωB97M-V": 9.8, "PBE0-D3(BJ)": 9.2, "r²SCAN-D4": 9.0, "ωB97M(2)": 7.7, "CCSD(T)": 8.6}, "spread_across_methods_in_powers_of_ten": 2.1, "in_ωB97M-V": {"set_by": "the products' parting", "ΔH_kJ_per_mol": 94, "log10_of_the_prefactor_of_exp(−ΔH/RT)_per_s": 18.3}}, "400 °C": {"log10_of_the_rate_per_s": {"ωB97M-V": 11.1, "PBE0-D3(BJ)": 10.5, "r²SCAN-D4": 10.4, "ωB97M(2)": 9.3, "CCSD(T)": 10.0}, "spread_across_methods_in_powers_of_ten": 1.8, "in_ωB97M-V": {"set_by": "the products' parting", "ΔH_kJ_per_mol": 92, "log10_of_the_prefactor_of_exp(−ΔH/RT)_per_s": 18.2}}}, "species": [{"species": "Cr(C2Me2)(CO)5", "name": "(2-butyne)pentacarbonylchromium", "formula": "C9H6CrO5", "spin": "singlet", "spins_tried": ["singlet", "triplet", "quintet"], "starts_relaxed": {"by the learned potential": 34, "by DFT, until clearly higher": 4}, "in_PBE0-D3(BJ)": {"bonds_to_the_centre": [{"ligand": "C2Me2", "count": 1, "binds": "by 2 of its 2 possible donor atoms", "distances_Å": {"Cr–C": [2.447, 2.447]}, "sum_of_those_bonds'_orders": 0.34, "ligand's_intrinsic_charge_e": 0.07}, {"ligand": "CO", "count": 4, "distances_Å": {"Cr–C": 1.886}, "bond_order": 0.79, "relaxed_force_constant_N_per_m": 232, "ligand's_intrinsic_charge_e": -0.08}, {"ligand": "CO", "count": 1, "distances_Å": {"Cr–C": 1.835}, "bond_order": 0.97, "relaxed_force_constant_N_per_m": 298, "ligand's_intrinsic_charge_e": -0.09}], "angles_degrees": {"C–Cr–C": [87, 89, 91, 174, 178], "C–Cr–C2Me2": [89, 93, 180]}, "centre's_charge_e": {"intrinsic": 0.37, "Bader": 1.15}, "dipole_moment_D": 4.49, "highest_filled_level_eV": -6.38, "orbital_gap_eV": 4.86, "zero_point_energy_kJ_per_mol": 345.2, "entropy_at_298_K_J_per_mol_K": 551, "strongest_harmonic_infrared_bands_[cm⁻¹,km/mol]": [[701, 272], [1167, 87], [2058, 2775], [2065, 1878], [2170, 157]], "atoms_Å": "Cr 0.000 0.000 0.000; C -1.948 2.157 1.808; C -0.970 2.126 0.728; C -0.192 2.434 -0.163; C 0.591 3.169 -1.147; H -1.575 1.651 2.700; H -2.879 1.672 1.513; H -2.167 3.194 2.068; H 0.276 4.215 -1.152; H 1.656 3.132 -0.914; H 0.454 2.765 -2.151; C -0.510 0.125 -1.812; O -0.812 0.188 -2.909; C -1.735 -0.593 0.424; O -2.767 -1.012 0.672; C 1.782 0.410 -0.446; O 2.873 0.598 -0.721; C 0.449 -1.765 -0.220; O 0.730 -2.867 -0.358; C 0.496 -0.069 1.818; O 0.797 -0.127 2.917"}}, {"species": "Cr(CO)5", "name": "pentacarbonylchromium", "formula": "C5CrO5", "spin": "singlet", "spins_tried": ["singlet", "triplet", "quintet"], "starts_relaxed": {"by the learned potential": 40, "by DFT, until clearly higher": 3}, "in_PBE0-D3(BJ)": {"bonds_to_the_centre": [{"ligand": "CO", "count": 4, "distances_Å": {"Cr–C": 1.893}, "bond_order": 0.79, "relaxed_force_constant_N_per_m": 225, "ligand's_intrinsic_charge_e": -0.07}, {"ligand": "CO", "count": 1, "distances_Å": {"Cr–C": 1.82}, "bond_order": 1.06, "relaxed_force_constant_N_per_m": 303, "ligand's_intrinsic_charge_e": -0.09}], "angles_degrees": {"C–Cr–C": [90, 179]}, "centre's_charge_e": {"intrinsic": 0.38, "Bader": 1.15}, "dipole_moment_D": 2.3, "highest_filled_level_eV": -7.08, "orbital_gap_eV": 3.7, "zero_point_energy_kJ_per_mol": 112.5, "entropy_at_298_K_J_per_mol_K": 430, "strongest_harmonic_infrared_bands_[cm⁻¹,km/mol]": [[463, 109], [682, 174], [701, 89], [2059, 860], [2081, 4323]], "atoms_Å": "Cr 0.000 0.000 0.000; C 1.654 0.601 -0.699; O 2.616 0.977 -1.177; C -0.803 0.420 -1.579; O -1.307 0.685 -2.572; C -1.668 -0.594 0.671; O -2.698 -0.934 1.015; C -0.367 1.746 0.633; O -0.617 2.809 0.955; C 0.353 -1.739 -0.661; O 0.535 -2.766 -1.116"}}, {"species": "butyne", "name": "2-butyne", "formula": "C4H6", "smiles": "CC#CC", "spin": "singlet"}], "notes_on_the_results": {"doubts": ["The DFT code warned of Cr(C2Me2)(CO)5 in CCSD(T) (failed full ci check), so that method's value is less sure."]}, "run_times": ["search over shapes, conformers and spins, with the learned potential OrbMol-v2, 3 runs (10 to 21 atoms): 20 to 218 s each on 4 vCPUs (AMD EPYC).", "PBE0-D3(BJ) relaxations and vibrations, in the DFT code (21 atoms): 1,094 s on 16 vCPUs (AMD EPYC).", "single points in four functionals, with PBE0's charges and bond orders, in the DFT code, 2 runs (21 atoms): 161 to 221 s each on 16 vCPUs (AMD EPYC).", "PBE0-D3(BJ) relaxations and vibrations, in the DFT code (11 atoms): 739 s on 8 vCPUs (AMD EPYC).", "single points in four functionals, with PBE0's charges and bond orders, in the DFT code, 2 runs (11 atoms): 358 to 1,328 s each on 8 vCPUs (AMD EPYC, Intel Xeon).", "PBE0-D3(BJ) relaxations and vibrations, in the DFT code (10 atoms): 13 s on 4 vCPUs (AMD EPYC).", "single points in four functionals, with PBE0's charges and bond orders, in the DFT code, 2 runs (10 atoms): 22 to 34 s each on 4 vCPUs (AMD EPYC).", "CCSD(T) in a triple-zeta basis, and MP2 in a quadruple-zeta one, in the DFT code (21 atoms): 61 s on one H200.", "CCSD(T) in a triple-zeta basis, and MP2 in a quadruple-zeta one, in the DFT code (11 atoms): 528 s on 16 vCPUs (AMD EPYC).", "CCSD(T) in a triple-zeta basis, and MP2 in a quadruple-zeta one, in the DFT code (10 atoms): 13 s on 8 vCPUs (AMD EPYC).", "PBE0-D3(BJ) single points of the two unrelaxed fragments, in the DFT code (11 atoms): 29 s on 8 vCPUs (AMD EPYC).", "ωB97M-V relaxation and vibrations, in the DFT code, 2 runs (11 to 21 atoms): 525 to 1,076 s each on 16 vCPUs (AMD EPYC, Intel Xeon).", "ωB97M-V relaxation and vibrations, in the DFT code (10 atoms): 76 s on 4 vCPUs (AMD EPYC)."]}